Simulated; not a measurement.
{"formula": "Y6CN2S2", "space_group": "C2/m", "property": "plasma frequency and Fermi velocity", "method": {"name": "r²SCAN", "program": "The DFT code and BoltzTraP2 26.3.1", "known_error": "In our tests on 28 metals, its plasma frequencies missed the measured ones by 13% in the median and were mostly too high, most of all in the magnets Fe and FeSn, at 1.7 and 2.6 times the measured."}, "notes": ["BoltzTraP2 interpolated the bands from 286 irreducible k-points. The sums over the Fermi surface are at 300 K, without spin–orbit coupling. The plasma frequency is Drude's, unscreened. All electrons are taken to have one mean free path λ, which isn't calculated. Correlations that make electrons heavier are left out."], "values": {"plasma_frequency_eV": 3.09, "rms_fermi_velocity_1e5_m_per_s": 4.83, "resistivity_times_mean_free_path_1e-16_ohm_m2": 26.0, "lowest_plasma_frequency_eV": 2.56, "highest_plasma_frequency_eV": 3.36, "resistivity_times_mean_free_path_along_best_axis_1e-16_ohm_m2": 22.6, "resistivity_times_mean_free_path_along_worst_axis_1e-16_ohm_m2": 36.2}, "structure": {"cell": {"a": 6.435, "b": 10.972, "c": 6.296, "beta": 109.3}, "sites": [["Y", "4i", 0.2051, 0, 0.7426], ["Y", "8j", 0.2369, 0.1649, 0.2697], ["C", "2a", 0, 0, 0], ["N", "4h", 0, 0.1671, 0.5], ["S", "4g", 0, 0.337, 0]], "relaxed_in": "r²SCAN", "starting_structure": "a calculated one from the Alexandria database"}, "ground_state": {"method": "r²SCAN", "program": "dft", "energy_above_hull_meV_per_atom": 88, "magnetic_order": "none"}, "notes_on_the_results": {"notes": ["The plasma frequency is 3.36 eV at 6° from [10−1], 3.27 along b and 2.56 at 8° from [101], with a root mean square of 3.09. On their own k-mesh, these sums have 0.30 states per eV and atom at the Fermi level.", "The resistivity times λ is 22.6 × 10⁻¹⁶ Ω m² along b, 23.1 at 11° from [10−1] and 36.2 at 12° from [101], with a harmonic mean of 26.0."]}, "run_times": {"this_property": ["r²SCAN single point with band energies, 3 runs (11 atoms, 252 k-points): from 12 s (bands at 286 k-points) to 32 s (bands at 320 k-points) on 16 vCPUs, summing to 63 s.", "BoltzTraP2, band interpolation and Boltzmann transport, 2 runs (11 atoms, 4 bands): 3 s (116 irreducible k-points) and 3 s (286 irreducible k-points) on 4 vCPUs (AMD EPYC).", "Together these used 17 vCPU-minutes."]}}